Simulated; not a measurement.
{"formula": "Sc8RhSn2", "space_group": "Immm", "property": "Mössbauer parameters", "of": {"nucleus": "119Sn"}, "method": {"name": "r²SCAN", "program": "dft", "known_error": "In our tests its isomer shifts missed 27 measured ones by 0.12 mm/s on average, and its splittings were typically a quarter off, and too large for tin(II)."}, "notes": ["The parameters are for atoms at rest. Velocities are for the γ ray of 23.87 keV. The splitting has the sign of eQVzz, for the excited level's tabulated quadrupole moment Q of −132 mb (Stone, IAEA, INDC(NDS)-0833, 2021).", "The hyperfine field rests on the calculated magnetic order, leaves out its orbital and dipolar parts, and isn't given as a value. At Sb in Pd₂MnSb it was 15% too large (Phys. Rev. C 13, OSTI 7362589).", "The isomer shift is against CaSnO₃ or SnO₂, from the density at the nucleus by a straight line that is fitted to the measured shifts of 27 sites. How well it ranks similar crystals hasn't been tested.", "Spin–orbit coupling is left out, which can move the gradients at and beside Sn. In our tests it moved some heavy elements' by next to nothing, and Bi's in Bi₂Se₃ by over half.", "The gradients are those of the magnetic state, whose order, uneven filling of the orbitals or slight distortion can give a site a gradient or an asymmetry that the structure's symmetry forbids.", "The remaining notes are on the crystal's structure and ground state.", "r²SCAN can give a metal moments that are too large, or that the real one lacks, and can choose the wrong order."], "values": {"sites": {"Sn": {"isomer_shift_mm_per_s": 1.55, "quadrupole_splitting_mm_per_s": 0.32, "Vzz_1e21_V_per_m2": -3.7, "asymmetry": 0.57, "Vzz_axis": "along a", "contact_hyperfine_field_T": null}}}, "structure": {"cell": {"a": 5.064, "b": 6.564, "c": 14.759}, "sites": [["Sc", "4g", 0, 0.2518, 0], ["Sc", "4i", 0, 0, 0.1857], ["Sc", "8l", 0, 0.2414, 0.3696], ["Rh", "2b", 0, 0.5, 0.5], ["Sn", "4j", 0.5, 0, 0.3144]], "relaxed_in": "r²SCAN", "starting_structure": "a calculated one from the Alexandria database"}, "ground_state": {"method": "r²SCAN", "program": "dft", "energy_above_hull_meV_per_atom": 77, "magnetic_order": "ferromagnetic"}, "notes_on_the_results": {"notes": ["At Sn the calculation gives a contact hyperfine field of −28.5 T, counted as positive along the crystal's net spin moment.", "By Löwdin's projections, Sn's valence shell holds 1.41 s and 3.57 p electrons, of which the p orbital along the axis of Vzz holds 1.22 electrons, and the two across it 1.18 each on average. These counts move charge from anions to cations, so they compare only between sites with like neighbours, and to about 0.03 electron. In our tests an imbalance of under 0.2 electron followed the gradient poorly. In a few test crystals an s electron was worth about +3.6 mm/s of shift, and a p electron −0.4."]}, "run_times": {"this_property": ["r²SCAN single point with electric field gradients, 2 runs (11 atoms, spin-polarised): 53 s (432 k-points) and 2.1 min (960 k-points) on 16 vCPUs (AMD EPYC).", "r²SCAN single point (11 atoms, 480 k-points, spin-polarised): 82 s on 16 vCPUs (AMD EPYC).", "Together these used 69 vCPU-minutes."]}}